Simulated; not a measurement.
{"title": "GaCH₃(g) → GaCH₃*, on InSb(110)", "sort": "adsorption of a growth species", "process": "epitaxy on InSb from the vapour, or its doping, pretreatment or contamination", "equation": "GaCH₃(g) → GaCH₃*", "surface": "InSb(110): unreconstructed, and the face of cleavage rather than the usual one of growth. It is clean. In the equation, * marks a group on the surface.", "molecules": ["monomethylgallium"], "series": [{"series": "adsorption of a growth species, as the crystal changes (reaction: GaCH₃(g) → GaCH₃*; face: (110); cover: none)", "what_changes": "the crystal", "here": "InSb"}, {"series": "adsorption of a growth species, as the reaction changes (crystal: InSb; face: (110); cover: none)", "what_changes": "the reaction", "here": "GaCH₃(g) → GaCH₃*"}], "method": {"slab": "The slab has 5 atomic layers, and was built at the bulk's r²SCAN+rVV10 lattice constants. Its lowest layer is held, as is the underside's ending of H. The top's reconstruction and cover were chosen, and weren't tested against others. For this record DFT relaxed all but the 24 held atoms of the slab's 72 (In₃₀Sb₃₀H₁₂), in a periodic cell of 13.83 by 13.04 Å at 90° (1.80 nm²) that is 27.5 Å high.", "dft": "Plane-wave PAW DFT in our DFT code, with a cutoff of 510 eV (around which the plane waves fade out), a 2×2 mesh of k-points shifted from Γ by 0.5 and 0.5 of a step, Gaussian smearing of 0.02 eV and a dipole correction. Each gas is one molecule in a box, at the same cutoff. Structures were converged on r²SCAN+rVV10's own forces, to 0.03 eV/Å unless a doubt says otherwise, by our optimiser, in which a learned potential only chooses the next point. Each energy is then a single point with a search for lower electronic states, magnetic ones included. The values in HSE06-D3(BJ), rev-vdW-DF2, RPBE and ωB97M-V are such single points on r²SCAN+rVV10's structures, and not those methods' own minima or saddles. RPBE has no dispersion term, so can put a state that dispersion binds, as it does a large adsorbed molecule, far too high.", "search": "Where a state's sites or forms were searched, that was done with the potential PET-MAD (PET-MAD-S 1.6, learned from r²SCAN without spin), with D3(BJ) added. DFT relaxed the lowest few, and its lowest is given, passing over any that were seen to have split or swapped atoms. A lower form may exist."}, "known_errors": ["This sort of step hasn't been checked against measurements. Where 17 of our saddles' energies from the gas were set against experiments, mostly for small molecules on silicon and metals, r²SCAN+rVV10 was off by 0.38 eV on average (70% of their mean size), and too low in 16. On the same structures the error was 0.30 eV (55%) in rev-vdW-DF2, 0.28 eV (51%) in RPBE.", "On our structures, mostly of non-metals, VASP's single points repeated 133 of r²SCAN+rVV10's barriers to 0.008 eV on average (1% of their mean size), and 159 reaction energies to 0.012 eV (1%). A finer k-mesh moved such values by under 0.01 eV on average (under 1%), and by 0.17 eV at most.", "Energies are electronic ones, extrapolated to no smearing, with no zero-point, thermal or entropy terms and no spin–orbit coupling. They hold for this slab and coverage, and the slab's size wasn't varied for this case."], "values": [{"quantity": "adsorption energy", "definition": "The energy with the molecule in the lowest place that was found, less that of the surface and the molecule apart, so it's negative where it binds. No path from the gas was calculated.", "eV": {"r²SCAN+rVV10": -1.57, "HSE06-D3(BJ)": -1.58, "rev-vdW-DF2": -1.34, "RPBE": -0.92}, "agreement": "The slab's 3 methods with dispersion agree on the sign, and span 0.24 eV, or 15% of r²SCAN+rVV10's value. RPBE, without dispersion, has the same sign as r²SCAN+rVV10."}], "states": {"about": "All of these are r²SCAN+rVV10's, unless a key names another method. An atom's number is its place in the cell, and a bonded neighbour is any atom within about 1.3 times the sum of the covalent radii, which at a saddle can be a mere contact. A slab's gap and edges are those of the whole thin slab at its k-points, surface states and underside included, so they aren't the material's own. Those points omit Γ, so they can overstate even the slab's gap, and serve only to compare states. Where a molecule has no bound empty level, its LUMO is a state of its box. The dipole is the whole cell's, and is positive where its positive end is on top.", "each": [{"state": "the surface", "formula": "In₃₀Sb₃₀H₁₂", "forms_relaxed_by_dft": 1, "gap_eV": {"r²SCAN+rVV10": 1.44, "HSE06-D3(BJ)": 1.75}, "band_edges_from_the_vacuum_eV": {"r²SCAN+rVV10": {"highest_filled": -5.04, "lowest_empty": -3.59}, "HSE06-D3(BJ)": {"highest_filled": -5.16, "lowest_empty": -3.41}}, "dipole_e_Å": 0.25}, {"state": "GaCH₃ in the gas", "formula": "GaCH₃", "bonded_neighbours_Å": {"Ga1": "C2 2.02", "C2": "H5 1.10, H3 1.10, H4 1.10, Ga1 2.02"}, "bader_charges_e": {"Ga1": 0.51, "C2": -0.47}, "homo_lumo_gap_eV": {"r²SCAN+rVV10": 3.1, "HSE06-D3(BJ)": 3.63}}, {"state": "GaCH₃ on the surface", "formula": "GaIn₃₀Sb₃₀CH₁₅", "forms_relaxed_by_dft": 7, "bonded_neighbours_Å": {"Ga73": "C74 1.98, In7 2.74, Sb10 3.05, Sb12 3.25", "C74": "H77 1.09, H75 1.09, H76 1.09, Ga73 1.98"}, "bader_charges_e": {"Ga73": 0.56, "C74": -0.4}, "gap_eV": {"r²SCAN+rVV10": 1.19, "HSE06-D3(BJ)": 1.48}, "band_edges_from_the_vacuum_eV": {"r²SCAN+rVV10": {"highest_filled": -4.88, "lowest_empty": -3.68}, "HSE06-D3(BJ)": {"highest_filled": -5.0, "lowest_empty": -3.53}}, "dipole_e_Å": 0.41, "positions_Å": "In7 0.03 6.64 16.56; Sb10 2.15 10.93 16.78; Sb12 -2.19 10.92 16.82; Ga73 0.14 8.97 18.00; C74 0.08 9.72 19.82; H75 -0.80 9.34 20.34; H76 0.97 9.41 20.36; H77 0.04 10.81 19.82"}]}, "run_times": ["relaxations with the learned potential PET-MAD and D3(BJ) (77 atoms): 193 s on 8 vCPUs (Intel Xeon).", "r²SCAN+rVV10 relaxation in our DFT code, with the learned potential PET-MAD choosing the steps, 8 runs (72 to 77 atoms): 122 to 601 s each on 16 vCPUs (AMD EPYC, Intel Xeon).", "r²SCAN+rVV10 single point in our DFT code, with a search for lower electronic states, 8 runs (72 to 77 atoms): 159 to 478 s each on 16 vCPUs (AMD EPYC, AMD EPYC 9755, Intel Xeon, Intel Xeon 6975P-C).", "rev-vdW-DF2 single point in our DFT code, with a search for lower electronic states, 2 runs (72 to 77 atoms): 98 to 121 s each on 16 vCPUs (AMD EPYC).", "RPBE single point in our DFT code, with a search for lower electronic states, 2 runs (72 to 77 atoms): 218 to 313 s each on 16 vCPUs (AMD EPYC, Intel Xeon).", "HSE06-D3(BJ) single point in our DFT code, with a search for lower electronic states, 2 runs (72 to 77 atoms): 29 to 32 s each on one H100.", "ωB97M-V single point in our DFT code, with a search for lower electronic states (72 atoms): 89 s on one H100.", "r²SCAN+rVV10 relaxation of a molecule in our DFT code, with the learned potential PET-MAD choosing the steps (5 atoms): 16 s on 8 vCPUs (AMD EPYC).", "r²SCAN+rVV10 single point of a molecule in our DFT code, with a search for lower electronic states (5 atoms): 24 s on 8 vCPUs (AMD EPYC).", "rev-vdW-DF2 single point of a molecule in our DFT code, with a search for lower electronic states (5 atoms): 12 s on 8 vCPUs (AMD EPYC).", "RPBE single point of a molecule in our DFT code, with a search for lower electronic states (5 atoms): 10 s on 8 vCPUs (AMD EPYC).", "HSE06-D3(BJ) single point of a molecule in our DFT code, with a search for lower electronic states (5 atoms): 21 s on 8 vCPUs (AMD EPYC).", "ωB97M-V single point of a molecule in our DFT code, with a search for lower electronic states (5 atoms): 65 s on 8 vCPUs (AMD EPYC)."]}